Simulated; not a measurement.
{"formula": "LiBBr4", "space_group": "P-42c", "property": "Bader charges", "method": {"name": "r²SCAN+rVV10, with Bader's analysis of the density", "program": "our DFT code", "known_error": "In our tests on over 100 crystals, our DFT code's and VASP's mean charges of an element differed by 0.01 e in the median, and by about 0.3 e at most, in perchlorates, where our DFT code's match a calculation with all the electrons."}, "notes": ["A Bader charge is not an oxidation state: in a salt it's usually smaller, and in an alloy it also counts how the atoms share the space.", "Our own script averages the atoms' charges, and gives any maximum of the density on a bond between two like atoms of a non-metal or metalloid to those atoms.", "The remaining notes are on the crystal's structure and ground state.", "The gap of a halide in r²SCAN+rVV10 is typically 25 to 35% too narrow, by our tests."], "values": {"mean_charges_e": {"Li": 0.89, "B": 1.52, "Br": -0.6}, "mean_basin_volumes_Å3": {"Li": 3.8, "B": 4.5, "Br": 38.2}}, "structure": {"cell": {"a": 5.854, "c": 9.522}, "sites": [["Li", "2e", 0, 0, 0], ["B", "2b", 0.5, 0, 0.25], ["Br", "8n", 0.2107, 0.3056, 0.6306]], "relaxed_in": "r²SCAN+rVV10", "starting_structure": "a calculated one, made by putting other elements into a structure from the Materials Project or the Crystallography Open Database and relaxing it with the learned potential PET-OMat"}, "ground_state": {"method": "r²SCAN+rVV10", "program": "our DFT code", "energy_above_hull_meV_per_atom": 32, "magnetic_order": "none"}, "run_times": {"this_property": ["Our DFT code, r²SCAN+rVV10 single point with Bader charges (12 atoms, 128 k-points): 29 s on 4 vCPUs (Intel Xeon)."]}}